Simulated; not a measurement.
{"formula": "Sn3S", "space_group": "Pmm2", "property": "Bader charges", "method": {"name": "r²SCAN+rVV10, with Bader's analysis of the density", "program": "our DFT code", "known_error": "In our tests on over 100 crystals, our DFT code's and VASP's mean charges of an element differed by 0.01 e in the median, and by about 0.3 e at most, in perchlorates, where our DFT code's match a calculation with all the electrons."}, "notes": ["Sites are numbered by element in the order of the structure's list, and are given only where an element's atoms differ by 0.05 e or more.", "A Bader charge is not an oxidation state: in a salt it's usually smaller, and in an alloy it also counts how the atoms share the space.", "Our own script averages the atoms' charges, and gives any maximum of the density on a bond between two like atoms of a non-metal or metalloid to those atoms.", "Electrons between the atoms, as in an electride, count as an atom's unless the density has a maximum there.", "The values leave out spin–orbit coupling."], "values": {"mean_charges_e": {"Sn": 0.34, "S": -1.02}, "charges_of_unlike_sites_e": {"Sn1": -0.05, "Sn2": 0.72, "Sn3": 0.34}, "mean_basin_volumes_Å3": {"Sn": 26.2, "S": 27.3}}, "structure": {"cell": {"a": 4.168, "b": 5.879, "c": 4.324}, "sites": [["Sn", "1a", 0, 0, 0], ["Sn", "1b", 0, 0.5, 0.111], ["Sn", "1c", 0.5, 0, 0.5132], ["S", "1d", 0.5, 0.5, 0.4954]], "relaxed_in": "r²SCAN+rVV10", "starting_structure": "a calculated one from the Alexandria database"}, "ground_state": {"method": "r²SCAN+rVV10", "program": "our DFT code", "energy_above_hull_meV_per_atom": 107, "magnetic_order": "none"}, "run_times": {"this_property": ["Our DFT code, r²SCAN+rVV10 single point with Bader charges (4 atoms, 1,936 k-points): 10 s on 16 vCPUs (AMD EPYC)."]}}